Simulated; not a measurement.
{"formula": "ZnInGaO4", "crystal": "ordered InGaZnO4", "space_group": "R3m", "property": "how much a point defect lowers the lattice thermal conductivity", "of": {"defect": "As on O's site", "site": "3a (0, 0, 0.3548)", "charge": -1, "unpaired_electrons": 0, "guest's_distance_from_that_site_in_r²SCAN_Å": 0.25, "masses_amu": {"As": 74.9, "O": 16.0}, "1e20_per_cm3_as_percent_of_the_atoms": 0.12}, "series": ["Defects on O's site in ordered InGaZnO4, at a charge of −1, as scatterers of heat", "As on O's site in ordered InGaZnO4, at each charge, as a scatterer of heat", "As on O's site in different crystals, at a charge of −1, as a scatterer of heat"], "method": {"programs": "VASP 6.6.1 for the forces, phono3py 4.13 for three-phonon scattering and the Boltzmann equation, FourPhonon 1.3 for four-phonon scattering, and our own scripts for the sum over the three lowest branches, isotope scattering (by Tamura's formula), relaxations, force constants and T-matrix", "steps": ["The defect's spin and starting structure were taken from a separate search of ours in VASP, among several structures. By that search's energies in r²SCAN, set against HSE06's band edges, this is its stable charge for Fermi levels from 2.63 to 3.03 eV above the valence-band top, in a gap of 3.03 eV.", "It was relaxed in r²SCAN in supercells of 63 and 175 sites, and from r²SCAN's structure in HSE06 and in PBEsol in 63, each at that method's own lattice constants, in a uniform background charge. Its distances and stretching constants are given for the large supercell in r²SCAN, and for the small one in the other two.", "In each of those, force constants were calculated for the guest and its first neighbours, and for any far-moved or spin-bearing atoms and their neighbours, by moves of ±0.02 Å, with symmetry used for equivalent atoms. In r²SCAN's small supercell that was done for the nearest 18 atoms, out to about the second neighbours, and every method takes the outer ones' part from there. HSE06 and PBEsol take the change from the small supercell to the large one from r²SCAN. Further out, to about 9 Å, the change in the force constants comes from the defect's strain and the pure crystal's third-order constants.", "Each phonon's rate of scattering is the T-matrix's, which holds to all orders for one defect in an endless crystal (after Mingo and others, 2010). It's averaged over the defect's orientations, multiplied by the concentration, and added to the phonon's other rates. A rate that is given for a frequency is a weighted mean over the phonons within about 12% of it, each scaled to it as the fourth power (or within about 20% and as the square, for the pure crystal's). So near a sharp resonance it can be far from the rate at that very frequency. Mass and bonds interfere, so their separate parts don't add up to the whole. A resonance here is a frequency at which one scattering channel's phase shift rises through an odd multiple of π/2, where that channel scatters as strongly as it can. It may be sharp or very broad, and is counted only if the shift goes on by at least 0.1π before it falls back. The shifts are found with the crystal's spectrum smoothed over about 0.2% of its highest frequency, so a resonance that needs a sharper feature of that spectrum, such as a flat band's edge, isn't counted. In 200 tests on coarser grids of frequencies and wavevectors, 96% gave the same result within 3%. In the others the lowest resonance moved by up to 60%, or was found on only one grid.", "The pure crystal was relaxed in each method, at 0 K and with no thermal expansion. HSE06's was relaxed in r²SCAN with the hybrid's change in the forces and stress added, as found in a supercell of 63 atoms.", "Its harmonic force constants come from moving each atom by ±0.02 Å, in r²SCAN in a supercell of 224 atoms. HSE06's and PBEsol's are those, plus the method's own difference from r²SCAN in 63 atoms. Each supercell has one k-point, away from Γ, and a cutoff of 420 eV. The dipoles' long-range part has VASP's Born charges in PBEsol, and the electronic permittivity in r²SCAN from our DFT code. It's multiplied by 1.07 in HSE06 and 0.89 in PBEsol, as fitted to their distant force constants.", "Its third- and fourth-order constants were fitted to the forces in small, randomly shaken supercells, in r²SCAN and in PBEsol. HSE06 has no fit of its own. It takes r²SCAN's, with the third order multiplied by 0.97, the ratio of the two methods' cubic forces in one shaken supercell.", "The conductivity is the lattice's alone, with three-phonon, four-phonon and natural isotope scattering, and is a mean over directions unless one is named. Relaxation times were summed over a mesh of 4,761 wavevectors, except in the three lowest branches, which our own script summed over 6,000 distinct ones that crowd towards Γ. There the three- and four-phonon rates are interpolated, with the three-phonon ones near Γ calculated on meshes two and four times as fine. For longer waves than were calculated, both are taken to fall as the square of the frequency. What the full solution of the Boltzmann equation adds to the relaxation times' result was taken from a mesh of 729 wavevectors, and the tunnelling between branches was added."], "known_error": "This method missed our pass mark against measurements at 300 K. For 11 impurities that give few free carriers, r²SCAN's added thermal resistivity is typically off by a factor of 1.6, either way, where the mark was 1.5. The worst three are off by 2.5 to 3, and the conductivity itself typically by 22%. Of 21 pairs of their samples that differ clearly, 15 are in the right order. A twelfth impurity gave no result. No oxide is in that check. It's much worse for dopants that give free carriers. For five in Si, 3C-SiC and GaN, the measured added resistivity is typically four times r²SCAN's, and can be far more, probably because the carriers' own scattering is left out. So these values aren't those of a crystal with that many free carriers. The change in the force constants is cut off beyond the nearest atoms, in every method alike. Against r²SCAN's own forces for a frozen sound wave, on ten dopants, that put the bonds' part of the scattering off by about 10% in the middle of the acoustic band, and by a typical factor of 1.5 (2.7 at worst) at the lowest frequencies tested, either way. Against published calculations of 12 defects, r²SCAN's added resistivity is within 40% for nine. For three shallow dopants it's about two to four times smaller than theirs, which we haven't explained."}, "results": {"r²SCAN": {"mean_conductivity_at_300_K_without_free_carriers_W_per_m_K": {"pure": 24.6, "1e17 per cm³": 24.6, "1e18 per cm³": 24.4, "1e19 per cm³": 23.1, "1e20 per cm³": 17.9, "1e21 per cm³": 10.3}, "defects_per_cm3_that_lower_it_by": {"a tenth": 1.9e+19, "half": 5.3e+20}, "with_1e20_defects_per_cm3": {"fall_at_300_K_percent": 27, "added_thermal_resistivity_at_300_K_m_K_per_kW": 15, "conductivity_at_300_K_with_part_of_the_scattering_W_per_m_K": {"the change of mass alone": 23.0, "the change of the bonds alone": 19.3}, "other_conductivities_W_per_m_K": {"across c, at 300 K": {"pure": 27.8, "with_defects": 19.5}, "along c, at 300 K": {"pure": 18.2, "with_defects": 14.8}, "at 200 K": {"pure": 43.5, "with_defects": 28.1}, "at 400 K": {"pure": 17.2, "with_defects": 13.4}, "at 600 K": {"pure": 10.6, "with_defects": 8.89}, "with boundaries that limit free paths to 20 nm, at 300 K": {"pure": 5.76, "with_defects": 4.59}, "with boundaries that limit free paths to 100 nm, at 300 K": {"pure": 10.4, "with_defects": 7.24}, "with boundaries that limit free paths to 1000 nm, at 300 K": {"pure": 17.0, "with_defects": 11.3}}, "below_which_half_of_the_heat_is_carried_by_relaxation_times_at_300_K": {"frequency_THz": {"pure": 1.7}, "free_path_nm": {"pure": 180}}, "mean_scattering_rates_of_phonons_at_300_K_per_ns": {"0.5 THz": {"by_the_defects": 0.035, "by_their_mass_alone": 0.0043, "by_their_bonds_alone": 0.029, "in_the_pure_crystal": 1.8}, "1 THz": {"by_the_defects": 0.85, "by_their_mass_alone": 0.075, "by_their_bonds_alone": 0.59, "in_the_pure_crystal": 8.0}, "1.5 THz": {"by_the_defects": 12, "by_their_mass_alone": 0.46, "by_their_bonds_alone": 5.2, "in_the_pure_crystal": 21}, "2 THz": {"by_the_defects": 160, "by_their_mass_alone": 1.9, "by_their_bonds_alone": 43, "in_the_pure_crystal": 37}, "3 THz": {"by_the_defects": 76, "by_their_mass_alone": 12, "by_their_bonds_alone": 75, "in_the_pure_crystal": 130}, "4 THz": {"by_the_defects": 95, "by_their_mass_alone": 23, "by_their_bonds_alone": 77, "in_the_pure_crystal": 170}}}, "lowest_resonance": {"frequency_THz": 2.1}, "the_guest's_neighbours": [{"to": "3 Zn", "distance_Å": 2.28, "stretching_constant_eV_per_Å2": 9.4}, {"to": "1 Ga", "distance_Å": 2.3, "stretching_constant_eV_per_Å2": 10.5}], "O's_neighbours_in_the_pure_crystal": [{"to": "1 Ga", "distance_Å": 1.97, "stretching_constant_eV_per_Å2": 5.3}, {"to": "3 Zn", "distance_Å": 2.0, "stretching_constant_eV_per_Å2": 4.9}], "principal_stiffnesses_against_moving_that_atom_alone_eV_per_Å2": {"As": [15.7, 17.0, 17.1], "O in the pure crystal": [13.2, 13.2, 13.5]}}, "HSE06": {"mean_conductivity_at_300_K_without_free_carriers_W_per_m_K": {"pure": 25.5, "1e17 per cm³": 25.5, "1e18 per cm³": 25.3, "1e19 per cm³": 23.8, "1e20 per cm³": 18.3, "1e21 per cm³": 10.5}, "defects_per_cm3_that_lower_it_by": {"a tenth": 1.8e+19, "half": 5e+20}, "with_1e20_defects_per_cm3": {"fall_at_300_K_percent": 28, "added_thermal_resistivity_at_300_K_m_K_per_kW": 15, "conductivity_at_300_K_with_part_of_the_scattering_W_per_m_K": {"the change of mass alone": 23.8, "the change of the bonds alone": 19.7}, "other_conductivities_W_per_m_K": {"across c, at 300 K": {"pure": 28.7, "with_defects": 19.8}, "along c, at 300 K": {"pure": 19.1, "with_defects": 15.3}, "at 200 K": {"pure": 44.8, "with_defects": 28.5}, "at 400 K": {"pure": 17.8, "with_defects": 13.6}, "at 600 K": {"pure": 11.0, "with_defects": 9.13}, "with boundaries that limit free paths to 20 nm, at 300 K": {"pure": 5.88, "with_defects": 4.66}, "with boundaries that limit free paths to 100 nm, at 300 K": {"pure": 10.7, "with_defects": 7.33}, "with boundaries that limit free paths to 1000 nm, at 300 K": {"pure": 17.4, "with_defects": 11.3}}, "below_which_half_of_the_heat_is_carried_by_relaxation_times_at_300_K": {"frequency_THz": {"pure": 1.7}, "free_path_nm": {"pure": 180}}, "mean_scattering_rates_of_phonons_at_300_K_per_ns": {"0.5 THz": {"by_the_defects": 0.037, "by_their_mass_alone": 0.004, "by_their_bonds_alone": 0.031, "in_the_pure_crystal": 1.7}, "1 THz": {"by_the_defects": 0.85, "by_their_mass_alone": 0.069, "by_their_bonds_alone": 0.62, "in_the_pure_crystal": 8.2}, "1.5 THz": {"by_the_defects": 11, "by_their_mass_alone": 0.41, "by_their_bonds_alone": 5.2, "in_the_pure_crystal": 20}, "2 THz": {"by_the_defects": 150, "by_their_mass_alone": 1.5, "by_their_bonds_alone": 37, "in_the_pure_crystal": 35}, "3 THz": {"by_the_defects": 74, "by_their_mass_alone": 8.6, "by_their_bonds_alone": 74, "in_the_pure_crystal": 120}, "4 THz": {"by_the_defects": 96, "by_their_mass_alone": 24, "by_their_bonds_alone": 81, "in_the_pure_crystal": 170}}}, "lowest_resonance": {"frequency_THz": 2.1}, "the_guest's_neighbours": [{"to": "3 Zn", "distance_Å": 2.26, "stretching_constant_eV_per_Å2": 10.4}, {"to": "1 Ga", "distance_Å": 2.29, "stretching_constant_eV_per_Å2": 11.3}], "O's_neighbours_in_the_pure_crystal": [{"to": "1 Ga", "distance_Å": 1.97, "stretching_constant_eV_per_Å2": 4.7}, {"to": "3 Zn", "distance_Å": 2.0, "stretching_constant_eV_per_Å2": 4.9}], "principal_stiffnesses_against_moving_that_atom_alone_eV_per_Å2": {"As": [16.1, 17.4, 17.5], "O in the pure crystal": [13.5, 13.5, 13.7]}}, "PBEsol": {"mean_conductivity_at_300_K_without_free_carriers_W_per_m_K": {"pure": 23.3, "1e17 per cm³": 23.3, "1e18 per cm³": 23.1, "1e19 per cm³": 21.8, "1e20 per cm³": 16.8, "1e21 per cm³": 9.6}, "defects_per_cm3_that_lower_it_by": {"a tenth": 1.8e+19, "half": 5e+20}, "with_1e20_defects_per_cm3": {"fall_at_300_K_percent": 28, "added_thermal_resistivity_at_300_K_m_K_per_kW": 17, "conductivity_at_300_K_with_part_of_the_scattering_W_per_m_K": {"the change of mass alone": 21.8, "the change of the bonds alone": 18.1}, "other_conductivities_W_per_m_K": {"across c, at 300 K": {"pure": 26.2, "with_defects": 18.2}, "along c, at 300 K": {"pure": 17.5, "with_defects": 14.0}, "at 200 K": {"pure": 41.0, "with_defects": 26.2}, "at 400 K": {"pure": 16.3, "with_defects": 12.6}, "at 600 K": {"pure": 10.2, "with_defects": 8.47}, "with boundaries that limit free paths to 20 nm, at 300 K": {"pure": 5.48, "with_defects": 4.36}, "with boundaries that limit free paths to 100 nm, at 300 K": {"pure": 9.81, "with_defects": 6.81}, "with boundaries that limit free paths to 1000 nm, at 300 K": {"pure": 16.0, "with_defects": 10.5}}, "below_which_half_of_the_heat_is_carried_by_relaxation_times_at_300_K": {"frequency_THz": {"pure": 1.6}, "free_path_nm": {"pure": 190}}, "mean_scattering_rates_of_phonons_at_300_K_per_ns": {"0.5 THz": {"by_the_defects": 0.045, "by_their_mass_alone": 0.0047, "by_their_bonds_alone": 0.038, "in_the_pure_crystal": 1.9}, "1 THz": {"by_the_defects": 1.2, "by_their_mass_alone": 0.082, "by_their_bonds_alone": 0.79, "in_the_pure_crystal": 8.4}, "1.5 THz": {"by_the_defects": 19, "by_their_mass_alone": 0.5, "by_their_bonds_alone": 7.2, "in_the_pure_crystal": 22}, "2 THz": {"by_the_defects": 170, "by_their_mass_alone": 2.3, "by_their_bonds_alone": 71, "in_the_pure_crystal": 40}, "3 THz": {"by_the_defects": 81, "by_their_mass_alone": 17, "by_their_bonds_alone": 79, "in_the_pure_crystal": 120}, "4 THz": {"by_the_defects": 92, "by_their_mass_alone": 21, "by_their_bonds_alone": 86, "in_the_pure_crystal": 190}}}, "lowest_resonance": {"frequency_THz": 1.9}, "the_guest's_neighbours": [{"to": "3 Zn", "distance_Å": 2.27, "stretching_constant_eV_per_Å2": 9.6}, {"to": "1 Ga", "distance_Å": 2.3, "stretching_constant_eV_per_Å2": 10.3}], "O's_neighbours_in_the_pure_crystal": [{"to": "1 Ga", "distance_Å": 1.97, "stretching_constant_eV_per_Å2": 4.8}, {"to": "3 Zn", "distance_Å": 2.0, "stretching_constant_eV_per_Å2": 4.7}], "principal_stiffnesses_against_moving_that_atom_alone_eV_per_Å2": {"As": [14.2, 15.9, 16.1], "O in the pure crystal": [12.5, 12.5, 12.8]}}}, "agreement": "At 300 K, 1e20 of these defects per cm³ lower the mean conductivity by 27% in r²SCAN, 28% in HSE06 and 28% in PBEsol. So the methods agree closely on the added resistivity, whose largest value is 1.09 times the smallest. Beside that of the O that it replaces, the guest's mean stiffness is 25% higher in r²SCAN, 25% higher in HSE06 and 22% higher in PBEsol. In every method the change of the bonds alone scatters more than that of mass. The lowest resonance is at 2.1 THz in r²SCAN, 2.1 THz in HSE06 and 1.9 THz in PBEsol.", "structure": {"host": {"cell_in_Å": {"r²SCAN": {"a": 3.317, "c": 25.809}, "HSE06": {"a": 3.313, "c": 25.837}, "PBEsol": {"a": 3.317, "c": 25.791}}, "sites_in_r²SCAN": [["Zn", "3a", 0.0, 0.0, -0.0004], ["In", "3a", 0.0, 0.0, 0.2153], ["Ga", "3a", 0.0, 0.0, 0.4313], ["O", "3a", 0.0, 0.0, 0.0973], ["O", "3a", 0.0, 0.0, 0.3548], ["O", "3a", 0.0, 0.0, 0.507], ["O", "3a", 0.0, 0.0, 0.9232]], "starting_structure": "a calculated one from the Materials Project"}, "the_guest's_place_in_r²SCAN_as_fractions_of_the_cell": [0.0, 0.0, 0.345], "nearby_atoms_in_r²SCAN_in_Å_from_the_guest_with_x_along_a_and_y_in_the_plane_of_a_and_b": [["As", 0.0, 0.0, 0.0], ["Zn", -1.94, 1.12, -0.43], ["Zn", 0.0, -2.24, -0.44], ["Zn", 1.94, 1.12, -0.43], ["Ga", 0.0, 0.0, 2.3], ["O", -1.75, 1.01, 2.38], ["O", 0.0, -2.02, 2.37], ["O", 1.75, 1.01, 2.38], ["O", -1.75, 1.01, -2.41], ["O", 0.0, -2.03, -2.41], ["O", 1.75, 1.01, -2.41], ["In", 0.0, 0.0, -3.27], ["O", 1.74, 2.96, 0.26], ["O", -1.74, 2.96, 0.26], ["O", 1.7, -2.99, 0.26], ["O", 3.44, 0.03, 0.26], ["O", -3.44, 0.03, 0.26], ["O", -1.69, -2.99, 0.26]]}, "notes": {"on all the methods": ["These values are for this defect alone, spread at random, with no clusters or precipitates. The higher concentrations may be far more than the crystal can dissolve.", "A charged defect comes with free carriers or with other defects that balance its charge, and their own scattering is left out, as is any heat that carriers conduct. For a shallow dopant, the free carriers can scatter more than the dopant does.", "The charge's pull on the ions is included only within the supercell. In 16 tests in r²SCAN, carrying it on to 11 Å by Coulomb's law typically raised the added resistivity by about 10% (from −4 to +21%), so it's probably a little low here, unless other charges screen that pull. The rates at the lowest frequencies typically rose by half, and at most nearly threefold, while some others fell. In 56 more tests it moved the lowest resonance by over 10% in about a tenth, and at most by a factor of two.", "In r²SCAN the defect has less symmetry in the small supercell than in the large one. So where HSE06 and PBEsol split neighbours or stiffnesses that are alike in r²SCAN, that's probably their small supercell's doing.", "Spin–orbit coupling is left out.", "In r²SCAN, the added resistivity at 1e20 per cm³ changes by 0.18% without the finest mesh of wavevectors, by relaxation times, and by 20% if the second neighbours' own force constants come from the strain alone. So the change in the bonds reaches far, and some of it probably lies beyond the atoms that were moved.", "The real material's atoms are disordered, which scatters phonons strongly. This ordered model conducts much better, so a defect lowers its conductivity by a larger share.", "The pure crystal's own force constants and scattering rates were calculated once beforehand, in 1,491 core-hours, which the runs below leave out.", "VASP prints its BRMIX warning once in a charged cell's first, rough run, since that starts from neutral atoms' density. That one is harmless."]}, "run_times": ["r²SCAN relaxation in VASP (63 atoms): 980 s on 16 vCPUs (AMD EPYC).", "r²SCAN force constants in VASP, 3 runs (63 atoms): 994 to 4,711 s each on 16 vCPUs (AMD EPYC, Intel Xeon).", "the change in the force constants, and the supercell's stability, 4 runs: 1 to 2 s each on 4 vCPUs (AMD EPYC, Intel Xeon).", "r²SCAN relaxation in VASP, 2 runs (175 atoms): 658 to 1,852 s each on 32 vCPUs (AMD EPYC, Intel Xeon).", "r²SCAN force constants in VASP, 3 runs (175 atoms): 1,989 to 3,329 s each on 32 vCPUs (AMD EPYC, Intel Xeon).", "the T-matrix, and the Boltzmann equation in phono3py, 3 runs: 190 to 241 s each on 16 vCPUs (AMD EPYC, Intel Xeon).", "the scattering's phase shifts, for any resonances, 3 runs: 61 to 91 s each on 16 vCPUs (AMD EPYC).", "HSE06 relaxation in VASP (63 atoms): 1,318 s on 16 vCPUs (AMD EPYC).", "HSE06 force constants in VASP, 4 runs (63 atoms): 1,613 to 2,563 s each on 16 vCPUs (AMD EPYC, Intel Xeon).", "PBEsol relaxation in VASP (63 atoms): 157 s on 16 vCPUs (Intel Xeon).", "PBEsol force constants in VASP (63 atoms): 1,157 s on 16 vCPUs (Intel Xeon)."]}